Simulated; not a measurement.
{"material": "amorphous Si₂Y₂O₇ on GaN", "family": "amorphous insulators on GaN and silicon carbide", "design": {"channel": "GaN", "host": "Si", "guest": "Y", "share": 0.5, "nitrogen": 0}, "what": "one cell of amorphous Si₂Y₂O₇", "formula": "Y20O70Si20", "method": "Quenched from the melt with the learned potential PET-MAD, which also gave the vibrations, and relaxed with its cell in r²SCAN (our DFT code). The gap with vibrations is from one snapshot, so its difference from the gap at rest is noisy. A gap is at Γ. It passes over one filled level for every 20 anions, and up to as many empty ones that are spread over fewer than ten atoms. The optical permittivity is from r²SCAN in VASP.", "check_against_measurements": {"summary": "Barriers for holes were compared with 18 photoemission values from three groups, mostly of simple oxides on GaN. A change of insulator within one group's values was 0.63 eV off, against 1.03 eV for predicting no change, but among the metal oxides alone it was hardly better than predicting no change. Barriers for electrons failed the same check (1.6 eV off, no better than no change), and oxynitrides, the interface's own dipole and the other properties are unchecked.", "properties": {"barrier for holes": {"bar": "missed, with an error in a change of 0.63 eV, where 0.5 was allowed and predicting no change gives 1.03", "least_change_taken_as_resolved": "0.65 eV"}}, "failed": {"barrier for electrons": "an error in a change of 1.63 eV, against a bar of 0.50 and 1.60 for predicting no change"}}, "known_limit": "Against 12 measured cases on GaN and SiC, ten of this method's conduction edges were within about 0.8 eV, as often high as low. MgO's was about 3 eV too low, and that of an oxide of Al and Ti 1.5 eV too high. So a change in the barrier for electrons between insulators was no better than predicting none.", "caveats": ["By our own rule, a cell is partly crystallised if its cations' strongest Bragg peak is over half a perfect crystal's. Glassy ones have 0.15 to 0.4 of it, and some lie between.", "The hybrid's gaps of these glasses can miss those of real films by about 2 eV either way. Silica's is 9.9 eV against a measured 8.9 (Afanas'ev and Stesmans, 2000), and MgO's barriers on GaN are 2.3 eV for holes and 0.1 for electrons, against a measured 1.2 and 2.8 (Supardan and colleagues, 2019)."], "quench_ps": 13.8, "partly_crystallised": false, "density_g_cm3": 3.61, "optical_permittivity_zz": 2.842, "gap_ev": {"r2scan": 4.703, "hse06": 5.787, "dielectric_dependent_pbe0": 7.483, "dielectric_dependent_pbe0_with_vibrations": 7.304}, "cations": {"Si": {"anions_around": 4.0, "median_bond_angstrom": 1.627}, "Y": {"anions_around": 6.3, "median_bond_angstrom": 2.3}}, "largest_force_left_ev_angstrom": 0.042, "structure_from_learned_potential": {"lattice_angstrom": [[11.65, 0.0, 0.0], [0.0, 11.65, 0.0], [0.0, 0.0, 11.65]], "sites_fractional": [["O", 0.625, 0.0887, 0.3974], ["O", 0.3977, 0.3881, 0.0029], ["O", 0.2313, 0.0409, 0.2212], ["O", 0.3815, 0.7901, 0.5183], ["O", 0.5169, 0.7479, 0.6938], ["Si", 0.7629, 0.0134, 0.8153], ["O", 0.0098, 0.5464, 0.1242], ["O", 0.1883, 0.6043, 0.9994], ["O", 0.9067, 0.8841, 0.5872], ["Y", 0.955, 0.3349, 0.1213], ["O", 0.0739, 0.038, 0.6119], ["Si", 0.8967, 0.6156, 0.0797], ["O", 0.426, 0.174, 0.2334], ["O", 0.4239, 0.7867, 0.2896], ["Si", 0.6862, 0.5108, 0.0214], ["O", 0.0199, 0.896, 0.3923], ["Si", 0.1899, 0.1912, 0.9609], ["Y", 0.7742, 0.7143, 0.8505], ["Si", 0.363, 0.8554, 0.3952], ["Y", 0.1885, 0.1774, 0.6918], ["Si", 0.9403, 0.5903, 0.6164], ["O", 0.5969, 0.4703, 0.5282], ["O", 0.4601, 0.5626, 0.8515], ["Si", 0.987, 0.9554, 0.6806], ["O", 0.6878, 0.0391, 0.7047], ["O", 0.3367, 0.3573, 0.3197], ["O", 0.4773, 0.9413, 0.8646], ["O", 0.0691, 0.2604, 0.435], ["O", 0.0815, 0.4781, 0.8333], ["O", 0.9447, 0.1908, 0.2632], ["O", 0.6871, 0.0581, 0.1225], ["Si", 0.7013, 0.1652, 0.0308], ["O", 0.6674, 0.5832, 0.747], ["O", 0.1865, 0.3763, 0.6615], ["O", 0.4371, 0.7604, 0.0396], ["O", 0.0545, 0.6527, 0.5708], ["Y", 0.7318, 0.128, 0.5533], ["Y", 0.2892, 0.8383, 0.1375], ["Y", 0.7394, 0.4345, 0.3916], ["O", 0.4181, 0.9813, 0.1159], ["Y", 0.3976, 0.7437, 0.8488], ["O", 0.9164, 0.3999, 0.3051], ["O", 0.9466, 0.6487, 0.3525], ["O", 0.8306, 0.2643, 0.4501], ["O", 0.6028, 0.8248, 0.5088], ["Y", 0.2248, 0.3643, 0.4811], ["O", 0.0883, 0.2427, 0.0341], ["Si", 0.0588, 0.3904, 0.7259], ["Y", 0.6518, 0.6446, 0.5646], ["O", 0.9119, 0.6577, 0.7383], ["O", 0.7915, 0.2514, 0.0907], ["O", 0.2283, 0.8671, 0.375], ["O", 0.6688, 0.646, 0.9902], ["Y", 0.2748, 0.4792, 0.8834], ["Si", 0.3446, 0.0919, 0.1583], ["O", 0.6367, 0.3142, 0.2976], ["Y", 0.541, 0.6672, 0.1727], ["Y", 0.4488, 0.2546, 0.8943], ["Si", 0.4122, 0.9995, 0.7583], ["O", 0.5299, 0.3871, 0.734], ["O", 0.8255, 0.4956, 0.045], ["O", 0.1663, 0.7008, 0.2037], ["Y", 0.6064, 0.9112, 0.3411], ["Y", 0.4851, 0.353, 0.173], ["O", 0.7431, 0.1177, 0.9075], ["Y", 0.1421, 0.0507, 0.3974], ["O", 0.4286, 0.9779, 0.3982], ["O", 0.897, 0.0126, 0.7709], ["O", 0.4012, 0.3466, 0.5456], ["Y", 0.0806, 0.6729, 0.8391], ["Si", 0.8945, 0.9071, 0.4453], ["O", 0.8223, 0.5871, 0.5423], ["O", 0.6447, 0.4334, 0.9131], ["Si", 0.5753, 0.5007, 0.8098], ["O", 0.6306, 0.8295, 0.1804], ["O", 0.5741, 0.221, 0.0236], ["O", 0.2049, 0.8541, 0.9576], ["Si", 0.8235, 0.6918, 0.3158], ["Si", 0.1778, 0.9362, 0.8514], ["Y", 0.4472, 0.1717, 0.428], ["Si", 0.9487, 0.2799, 0.3725], ["Si", 0.1453, 0.587, 0.1283], ["Si", 0.4911, 0.837, 0.5922], ["O", 0.9245, 0.6909, 0.9681], ["O", 0.9682, 0.4538, 0.6393], ["O", 0.3065, 0.1551, 0.0347], ["O", 0.2459, 0.2764, 0.8652], ["Si", 0.528, 0.3657, 0.5912], ["O", 0.1566, 0.073, 0.8804], ["O", 0.2543, 0.6507, 0.7919], ["Y", 0.7497, 0.1631, 0.2742], ["O", 0.4671, 0.9669, 0.6347], ["O", 0.264, 0.1587, 0.4991], ["O", 0.7297, 0.8941, 0.8825], ["O", 0.2853, 0.9313, 0.7599], ["Si", 0.2992, 0.4879, 0.2858], ["O", 0.3853, 0.1337, 0.7585], ["O", 0.8026, 0.8201, 0.3767], ["O", 0.0274, 0.2589, 0.7486], ["O", 0.7035, 0.6228, 0.3475], ["Y", 0.5765, 0.9187, 0.0306], ["O", 0.8287, 0.6896, 0.1741], ["O", 0.2328, 0.5433, 0.3955], ["Y", 0.1113, 0.7077, 0.4023], ["O", 0.6166, 0.4888, 0.136], ["O", 0.2021, 0.4731, 0.1838], ["O", 0.4142, 0.5409, 0.2324], ["O", 0.8359, 0.0299, 0.4257], ["O", 0.0689, 0.8796, 0.7759], ["O", 0.5899, 0.246, 0.562]]}, "structure_after_r2scan": {"lattice_angstrom": [[11.703, -0.254, 0.128], [-0.254, 11.735, -0.486], [0.128, -0.486, 11.615]], "sites_fractional": [["O", 0.6375, 0.0949, 0.3953], ["O", 0.3993, 0.4009, 0.0097], ["O", 0.2292, 0.0344, 0.2287], ["O", 0.3924, 0.7706, 0.4889], ["O", 0.5051, 0.7337, 0.6737], ["Si", 0.7571, 0.0099, 0.8066], ["O", 0.0035, 0.5448, 0.1146], ["O", 0.1905, 0.6286, 0.0105], ["O", 0.9085, 0.8735, 0.5983], ["Y", 0.9539, 0.3351, 0.1171], ["O", 0.074, 0.0369, 0.6223], ["Si", 0.8934, 0.6139, 0.078], ["O", 0.4255, 0.1723, 0.2492], ["O", 0.3801, 0.7764, 0.2599], ["Si", 0.678, 0.5153, 0.017], ["O", 0.0205, 0.8912, 0.402], ["Si", 0.1987, 0.198, 0.9706], ["Y", 0.7812, 0.7201, 0.8622], ["Si", 0.3648, 0.8489, 0.3829], ["Y", 0.1948, 0.1802, 0.6969], ["Si", 0.9487, 0.5847, 0.626], ["O", 0.6121, 0.4659, 0.5311], ["O", 0.4571, 0.5734, 0.8596], ["Si", 0.9866, 0.956, 0.691], ["O", 0.7004, 0.0253, 0.686], ["O", 0.3084, 0.3583, 0.2954], ["O", 0.4802, 0.94, 0.8581], ["O", 0.0743, 0.2409, 0.4195], ["O", 0.0873, 0.4794, 0.8419], ["O", 0.9309, 0.1835, 0.2446], ["O", 0.6723, 0.0687, 0.1064], ["Si", 0.6893, 0.1729, 0.0206], ["O", 0.6636, 0.597, 0.7502], ["O", 0.1986, 0.3746, 0.6625], ["O", 0.429, 0.7658, 0.0246], ["O", 0.0574, 0.6577, 0.5817], ["Y", 0.7393, 0.139, 0.5558], ["Y", 0.2733, 0.8381, 0.1225], ["Y", 0.7655, 0.4351, 0.4047], ["O", 0.4027, 0.9862, 0.1024], ["Y", 0.3962, 0.7462, 0.8345], ["O", 0.9391, 0.3916, 0.3087], ["O", 0.9525, 0.6363, 0.3589], ["O", 0.839, 0.2597, 0.4437], ["O", 0.6106, 0.8153, 0.5056], ["Y", 0.2321, 0.3553, 0.4735], ["O", 0.0913, 0.2517, 0.0353], ["Si", 0.0696, 0.3921, 0.726], ["Y", 0.6626, 0.6457, 0.5649], ["O", 0.9177, 0.6502, 0.753], ["O", 0.7873, 0.2571, 0.0798], ["O", 0.2339, 0.8798, 0.4067], ["O", 0.6669, 0.6492, 0.9923], ["Y", 0.2754, 0.4867, 0.8973], ["Si", 0.3387, 0.0949, 0.165], ["O", 0.6457, 0.3276, 0.2962], ["Y", 0.5142, 0.671, 0.154], ["Y", 0.4619, 0.2771, 0.8885], ["Si", 0.4156, 0.9963, 0.7579], ["O", 0.5132, 0.4028, 0.7233], ["O", 0.8159, 0.4985, 0.0311], ["O", 0.144, 0.7164, 0.2155], ["Y", 0.6452, 0.911, 0.3546], ["Y", 0.4813, 0.3581, 0.1833], ["O", 0.7219, 0.1225, 0.8914], ["Y", 0.1434, 0.0432, 0.4071], ["O", 0.455, 0.9576, 0.3891], ["O", 0.8969, 0.0149, 0.7841], ["O", 0.4152, 0.3421, 0.5134], ["Y", 0.0864, 0.6777, 0.8485], ["Si", 0.8972, 0.8982, 0.4607], ["O", 0.8309, 0.5713, 0.5548], ["O", 0.6309, 0.4387, 0.9007], ["Si", 0.5684, 0.514, 0.8064], ["O", 0.6127, 0.8334, 0.186], ["O", 0.5676, 0.2343, 0.0247], ["O", 0.192, 0.8539, 0.9479], ["Si", 0.8326, 0.6769, 0.3245], ["Si", 0.1764, 0.9398, 0.8503], ["Y", 0.4551, 0.1497, 0.4359], ["Si", 0.9564, 0.2673, 0.3609], ["Si", 0.1345, 0.6006, 0.1333], ["Si", 0.4903, 0.8225, 0.5777], ["O", 0.9268, 0.6975, 0.98], ["O", 0.9857, 0.4524, 0.6397], ["O", 0.301, 0.1693, 0.0567], ["O", 0.2556, 0.2776, 0.8731], ["Si", 0.5314, 0.3663, 0.582], ["O", 0.163, 0.076, 0.8876], ["O", 0.2538, 0.6415, 0.7926], ["Y", 0.738, 0.1769, 0.2619], ["O", 0.4629, 0.9515, 0.6296], ["O", 0.2684, 0.1562, 0.5075], ["O", 0.7223, 0.8952, 0.8741], ["O", 0.2858, 0.9294, 0.7607], ["Si", 0.2866, 0.4916, 0.2816], ["O", 0.3978, 0.1307, 0.7637], ["O", 0.81, 0.8048, 0.3885], ["O", 0.0333, 0.2617, 0.7435], ["O", 0.7174, 0.6065, 0.3636], ["Y", 0.5633, 0.9198, 0.0327], ["O", 0.8298, 0.682, 0.1846], ["O", 0.2229, 0.5418, 0.3991], ["Y", 0.1163, 0.7094, 0.4159], ["O", 0.6058, 0.4972, 0.1307], ["O", 0.1963, 0.4922, 0.1751], ["O", 0.4111, 0.5405, 0.2435], ["O", 0.8295, 0.011, 0.4446], ["O", 0.0653, 0.8831, 0.7767], ["O", 0.5891, 0.2435, 0.5732]]}, "run_times": ["r²SCAN and HSE06 on the channel's crystal in our DFT code (4 atoms): 11 s on 16 vCPUs (Intel Xeon).", "melt, quench and vibrations of the glass with PET-MAD, 6 runs (110 atoms): 1,613 to 2,934 s each on 4 vCPUs (AMD EPYC).", "r²SCAN relaxation of the glass in our DFT code, 6 runs (110 atoms): 93 to 789 s each on 16 vCPUs (AMD EPYC, Intel Xeon).", "levels of the glass in our DFT code, once with HSE06 and twice with dielectric-dependent PBE0, 6 runs (110 atoms): 239 to 396 s each on 16 vCPUs (AMD EPYC, Intel Xeon).", "melt and quench of the insulator on the channel with PET-MAD, 10 runs (287 atoms): 650 to 1,681 s each on 16 vCPUs (AMD EPYC, Intel Xeon).", "r²SCAN relaxation of the stack in our DFT code, 10 runs (377 atoms): 355 to 463 s each on 16 vCPUs (AMD EPYC)."]}